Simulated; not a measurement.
{"formula": "C24H32N10O10Zn", "space_group": "P-1", "property": "orbital make-up of the electronic states", "method": {"name": "r²SCAN+rVV10, with Löwdin's projections of the states", "program": "our DFT code", "known_error": "In our tests on 61 crystals, our DFT code and VASP agreed within 0.05 eV on a centre and 1 point on a share nine times in ten, but another choice of orbitals often changes a share by 10 to 60% of itself, and typically moves a centre by 0.1 eV, or by 0.3 for an early metal's d and 0.7 for a metal's p."}, "notes": ["Our DFT code projects the states on free atoms' orbitals, made orthogonal by Löwdin's method, and our own script averages over energy, so counts and shares are approximate.", "A shell's centre is the mean energy of the middle 80% of its filled states, over all its element's atoms, and its marks are the means around their 10% and 90% points. Its count includes its share of the bonds, so a formally empty shell has one too.", "In our tests against measurement (in arXiv:1505.05245 and arXiv:2007.11150), r²SCAN put the d states of Zn and Cd 1.6 to 3.2 eV too high.", "Energies are from the valence-band top, and states are counted down to −12 eV, or −17 for Zn 3d. A shell may have gaps between its marks, so its centre is a mean and needn't be a level. Weight in a distant band can pull a mark far out, and the centre too.", "The shares of the highest filled and the lowest empty state are means over any states that are degenerate with them. Those within 0.3 eV can differ, since a flatter band nearby can outweigh that state.", "The rest of the states lies in shells that aren't named, such as most elements' outer s, or in no orbital, as between the atoms. Most metals' empty p shells aren't projected on, so their neighbours' counts and shares take in part of that weight.", "The remaining notes are on the crystal's structure and ground state.", "In a crystal of molecules, the gap in r²SCAN+rVV10 was typically 35 to 45% narrower than by G₀W₀ in our tests."], "caution": "Some of these results are doubtful; see the notes after them.", "values": {"filled_shells": {"Zn 3d": {"electrons_per_atom": 10.0, "centre_eV": -4.72, "lower_mark_eV": -5.7, "upper_mark_eV": -2.7}, "C 2p": {"electrons_per_atom": 2.6, "centre_eV": -5.51, "lower_mark_eV": -10.5, "upper_mark_eV": -1.3}, "O 2p": {"electrons_per_atom": 4.9, "centre_eV": -4.06, "lower_mark_eV": -8.1, "upper_mark_eV": -1.5}, "N 2p": {"electrons_per_atom": 3.7, "centre_eV": -5.26, "lower_mark_eV": -10.6, "upper_mark_eV": -1.6}, "H 1s": {"electrons_per_atom": 0.6, "centre_eV": -7.15, "lower_mark_eV": -10.6, "upper_mark_eV": -4.2}}, "shares_within_0.3_eV_of_the_valence_band_top_percent": {"C 2p": 82, "N 2p": 16, "O 2p": 1, "the rest": 1}, "shares_within_0.3_eV_of_the_conduction_band_bottom_percent": {"C 2p": 63, "N 2p": 20, "O 2p": 13, "H 1s": 1, "the rest": 4}, "shares_of_the_highest_filled_state_percent": {"C 2p": 83, "N 2p": 16, "the rest": 1}, "shares_of_the_lowest_empty_state_percent": {"C 2p": 62, "N 2p": 18, "O 2p": 15, "H 1s": 1, "the rest": 4}}, "structure": {"cell": {"a": 8.664, "b": 9.215, "c": 9.719, "alpha": 104.62, "beta": 100.4, "gamma": 107.32}, "sites": [["Zn", "1a", 0, 0, 0], ["C", "2i", 0.0634, 0.5152, 0.3496], ["C", "2i", 0.1191, 0.5802, 0.731], ["C", "2i", 0.1394, 0.6751, 0.3602], ["C", "2i", 0.1598, 0.4447, 0.4202], ["C", "2i", 0.2006, 0.3857, 0.0618], ["C", "2i", 0.2886, 0.8394, 0.0999], ["C", "2i", 0.3084, 0.7553, 0.437], ["C", "2i", 0.3265, 0.5346, 0.4957], ["C", "2i", 0.3356, 0.2342, 0.1098], ["C", "2i", 0.3586, 0.0894, 0.1196], ["C", "2i", 0.3685, 0.4785, 0.1093], ["C", "2i", 0.4603, 0.9085, 0.158], ["O", "2i", 0.0287, 0.9536, 0.7763], ["O", "2i", 0.1737, 0.7264, 0.7406], ["O", "2i", 0.2063, 0.5086, 0.7828], ["O", "2i", 0.2298, 0.2054, 0.7242], ["O", "2i", 0.2668, 0.1127, 0.45], ["N", "2i", 0.1809, 0.2334, 0.0629], ["N", "2i", 0.2257, 0.9532, 0.0762], ["N", "2i", 0.402, 0.6869, 0.503], ["N", "2i", 0.4524, 0.3805, 0.1394], ["N", "2i", 0.4979, 0.9328, 0.8307], ["H", "2i", 0.079, 0.8702, 0.7587], ["H", "2i", 0.0696, 0.7373, 0.3101], ["H", "2i", 0.1037, 0.0487, 0.7594], ["H", "2i", 0.1051, 0.3227, 0.4196], ["H", "2i", 0.0947, 0.4187, 0.0261], ["H", "2i", 0.1778, 0.0961, 0.3639], ["H", "2i", 0.2082, 0.3058, 0.7431], ["H", "2i", 0.2361, 0.1748, 0.6207], ["H", "2i", 0.2089, 0.7158, 0.0734], ["H", "2i", 0.3735, 0.1861, 0.4455], ["H", "2i", 0.3699, 0.8799, 0.4458], ["H", "2i", 0.402, 0.4822, 0.554], ["H", "2i", 0.3765, 0.8467, 0.795], ["H", "2i", 0.4359, 0.6023, 0.1236], ["H", "2i", 0.4167, 0.5872, 0.8302], ["H", "2i", 0.4447, 0.1392, 0.8083]], "relaxed_in": "r²SCAN+rVV10", "starting_structure": "a measured one from the Crystallography Open Database"}, "ground_state": {"method": "r²SCAN+rVV10", "program": "our DFT code", "energy_above_hull_meV_per_atom": 154, "magnetic_order": "none"}, "notes_on_the_results": {"notes": ["What a shell has below the lowest energy that is counted, as in the 2s bands of N, O and F, is left out, so its count can be short. That limit may run through a band here, so the marks and centres of C 2p, N 2p and H 1s may depend on it.", "The remaining notes are on the crystal's structure and ground state.", "Its volume ends 8% smaller than in the measured structure from which it began. The calculation leaves out thermal and zero-point expansion."]}, "run_times": {"this_property": ["Our DFT code, r²SCAN+rVV10 single point with density of states (77 atoms, 36 k-points, 294-point k-mesh for the density of states): 6.1 min on 16 vCPUs (Intel Xeon)."]}}